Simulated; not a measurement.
{"formula": "Zr5Ti7O24", "space_group": "Pc", "property": "point defect", "of": {"defect": "Ti on Zr's site", "site": ["Zr", "2a", 0, 0.0793, 0]}, "method": {"name": "HSE06 supercell at one k-point, with the atoms held where r²SCAN left them after a search in PBEsol, and corrected for its size", "program": "VASP 6.6.1, with our DFT code for the band gap and the permittivities, and pydefect 0.10.1 for the correction", "known_error": "This sort of defect wasn't checked systematically, but donors' levels deeper than 0.1 eV were 0.3 eV from measured ones on average, and anion vacancies' 0.5 eV."}, "notes": ["VASP then ran HSE06 on four of the defect's structures and on the perfect cell, with the atoms held. Those are the states that were stable in r²SCAN or might become so, with any other spin that lay lowest in PBEsol but that neither of the two could hold, and the hybrid hasn't tested any other charge. The valence-band top is the perfect cell's highest level, moved by r²SCAN's step from its k-point to the true top, and the gap of 4.8 eV is HSE06's by our DFT code.", "Where Ti has a partly filled d or f shell, its levels are less sure, since its structures and spins come from semilocal functionals, and a hybrid too can misplace such a shell.", "An electron that might trap itself beside it wasn't sought. This Ti has no valence electron left to give once the defect's charge is 0, so at +2 the further holes are on the host's atoms. Only the nearest neighbours are listed, so longer bonds may be left out.", "The remaining notes are on the crystal's structure and ground state.", "In a wide-gap oxide of Ti, V, Nb, Ta, Mo or W, the gap in r²SCAN is typically 0 to 15% below the measured edge of absorption, by our tests."], "caution": "Some of these results are doubtful; see the notes after them.", "values": {"host_band_gap_eV": 4.84, "stable_charges": [2, 0], "transition_levels": [{"charges": "+2/0", "above_valence_band_eV": 0.89, "below_conduction_band_eV": 3.95}]}, "structure": {"cell": {"a": 5.352, "b": 14.392, "c": 11.375, "beta": 118.16}, "sites": [["Zr", "2a", 0, 0.0793, 0], ["Zr", "2a", -0.0001, 0.2516, 0.466], ["Zr", "2a", 0.2874, 0.2568, 0.2207], ["Zr", "2a", 0.4994, 0.2549, 0.9707], ["Zr", "2a", 0.7786, 0.251, 0.7159], ["Ti", "2a", 0.2982, 0.4179, 0.6835], ["Ti", "2a", 0.3534, 0.0835, 0.7489], ["Ti", "2a", 0.4155, 0.4204, 0.4347], ["Ti", "2a", 0.4724, 0.0847, 0.4928], ["Ti", "2a", 0.8022, 0.4223, 0.1843], ["Ti", "2a", 0.8403, 0.0845, 0.2418], ["Ti", "2a", 0.9175, 0.419, 0.9337], ["O", "2a", 0.0141, 0.3302, 0.6259], ["O", "2a", 0.0565, 0.34, 0.328], ["O", "2a", 0.072, 0.0065, 0.1698], ["O", "2a", 0.0834, 0.3317, 0.8738], ["O", "2a", 0.0777, 0.0225, 0.4038], ["O", "2a", 0.1894, 0.4887, 0.5177], ["O", "2a", 0.1939, 0.1678, 0.8156], ["O", "2a", 0.198, 0.4902, 0.2686], ["O", "2a", 0.2263, 0.1692, 0.3536], ["O", "2a", 0.2847, 0.1814, 0.065], ["O", "2a", 0.3235, 0.1621, 0.6029], ["O", "2a", 0.4477, 0.3372, 0.5779], ["O", "2a", 0.5115, 0.3382, 0.1253], ["O", "2a", 0.5539, 0.3383, 0.8287], ["O", "2a", 0.5504, 0.0024, 0.6509], ["O", "2a", 0.5774, 0.0079, 0.909], ["O", "2a", 0.5922, 0.3347, 0.3775], ["O", "2a", 0.6928, 0.4904, 0.0182], ["O", "2a", 0.6956, 0.4869, 0.7674], ["O", "2a", 0.6945, 0.1738, 0.3105], ["O", "2a", 0.7139, 0.1636, 0.8478], ["O", "2a", 0.7669, 0.1699, 0.5606], ["O", "2a", 0.8276, 0.1657, 0.1039], ["O", "2a", 0.9457, 0.339, 0.0776]], "relaxed_in": "r²SCAN", "starting_structure": "a calculated one from the Materials Project"}, "ground_state": {"method": "r²SCAN", "program": "our DFT code", "energy_above_hull_meV_per_atom": 13, "magnetic_order": "none"}, "notes_on_the_results": {"notes": ["Charges from +2 to −2 were calculated, in a supercell of 144 atoms whose images lie 10.7 Å apart. There, at one mean-value k-point, away from Γ, VASP relaxed 19 defect structures with PBEsol, and then, with r²SCAN, the best at each charge that the defect held. A relaxation stops, often at its first step in the second functional, once it is predicted to gain under 4 meV more in the first or 8 meV in the second, and that gain is counted. One that runs out of steps may have up to 50 meV left. The size correction (after Kumagai and Oba) uses a static permittivity of 22 to 65 by axis. Of three sites it is on the one that is lowest at a charge of 0, by 1.04 and 1.13 eV in PBEsol. Its other charges were started only there, and on another site its levels may differ. Of the five sites that Zr has, only three were calculated.", "As the Fermi level rises through the gap, the defect's charge goes from +2 to 0. (+2/0) lies 0.89 eV above the valence-band top and 3.95 eV below the conduction-band bottom. It takes more than one electron at once (negative U), and there the charge +1 lies 0.24 eV higher. No negative state was found to be stable in the gap.", "Counting from the valence-band top, the study from r²SCAN's energies, in the same gap, has (+2/0) at 0.74 eV.", "At a charge of 0, it has 6 O at 1.86 to 2.15 Å, where Zr had 6 O at 1.99 to 2.24 Å. At a charge of +2, it has 6 O at 1.83 to 2.10 Å, where Zr had 6 O at 1.99 to 2.24 Å, and lies 0.3 Å off the site, and one O atom has moved 1.0 Å towards the defect's site, and two O have formed a bond of 1.49 Å.", "At a charge of +2, HSE06 leaves a force of 0.9 eV/Å, net of any in the perfect cell, on an atom, so that state might gain up to some tenths of an eV by relaxing.", "In the study in r²SCAN, but for the move of the valence-band top to HSE06's, the last hole at a charge of +2 is bound hardly more deeply, if at all, than one that traps itself in the perfect crystal, which gains 0.58 eV with its self-interaction avoided. So it may belong or pass to the host, and that charge may not be stable. In such a compound of Ti, HSE06's gap may be too wide as well as too narrow, and the levels' depths err with it."]}, "run_times": {"this_property": ["Our DFT code, r²SCAN single point (72 atoms, 20 k-points): 83 s on 4 vCPUs (Intel Xeon 6975P-C).", "Our DFT code, HSE06 single point with band energies (72 atoms, 8 k-points, bands at 3 k-points): 11 min on 32 vCPUs (Intel Xeon).", "Our DFT code, r²SCAN single point with band energies (72 atoms, 24 k-points, bands at 4 k-points): 99 s on 4 vCPUs (AMD EPYC 9R45).", "Our DFT code, r²SCAN DFPT Γ-point phonons, permittivity and Born charges with their ground state (72 atoms, 20 k-points, further k-points of its own for the field's response): 17 min on 16 vCPUs (AMD EPYC).", "pydefect, finite-size charge corrections, 26 runs: 2 to 10 s each on 4 vCPUs, summing to 1.8 min.", "Its runs, timed or not, include those on the perfect crystal, and the semilocal search for the defect's structures."]}}